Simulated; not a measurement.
{"formula": "La4Ni3Sn", "space_group": "Pmm2", "property": "optical response and colour of a metal", "method": {"name": "r²SCAN", "program": "dft", "known_error": "In our tests on 21 metals, its reflectance near 633 nm missed the measured one by 4 percentage points in the median, but by 19 to 28 in copper, TiN and AuAl₂, and in an earlier test by 38 in VN."}, "notes": ["The spectrum is that of independent particles, without local fields or spin–orbit coupling. The free electrons' damping isn't calculated, but taken as 0.1 eV. The transitions between bands are smeared by 0.1 eV, and their lifetimes, which would smooth peaks and dips, are left out.", "A reflectance is a flat surface's at normal incidence, and the colour is that of its mirror reflection in daylight. They and ε are means over polarisations. The film is free-standing and has that mean ε, and the sunlight is AM1.5G. The sphere is far smaller than the wavelength, and a value for a range is a mean over photon energy.", "r²SCAN misplaces the f levels of La, so the transitions from or to them are unreliable.", "The lowest plasmon is taken as the first energy at which ε₁ rises through zero with an ε₂ under 2, or under 5 if that zero is sharp. The strongest peak of energy loss can lie far higher. Over 8 eV ε₁ often grazes zero, so the plasmon can be many eV wide, and another zero could have counted. Its energy hasn't been tested against measurement."], "caution": "The crystal's structure or ground state is in some doubt; see the notes after the results.", "structure": {"cell": {"a": 4.473, "b": 4.549, "c": 9.871}, "sites": [["La", "1a", 0, 0, 0], ["La", "1b", 0, 0.5, 0.3298], ["La", "1c", 0.5, 0, 0.4973], ["La", "1d", 0.5, 0.5, 0.7672], ["Ni", "1a", 0, 0, 0.6855], ["Ni", "1b", 0, 0.5, 0.5989], ["Ni", "1c", 0.5, 0, 0.2298], ["Sn", "1d", 0.5, 0.5, 0.0958]], "relaxed_in": "r²SCAN", "starting_structure": "a guess, made by putting other elements into a known structure and scaling its cell"}, "values": {"unscreened_plasma_energy_of_free_electrons_eV": 2.11, "least_unscreened_plasma_energy_over_polarisations_eV": 1.68, "polarisation_of_plasmon_and_onset": "along b", "lowest_plasmon_eV": 11.64, "interband_onset_eV": null, "reflectance_percent": {"450 nm": 51, "550 nm": 51, "633 nm": 53, "650 nm": 53}, "permittivity_at_633_nm": {"ε1": 0.93, "ε2": 21}, "interband_ε2": {"0.5 eV": 59, "0.75 eV": 46, "1 eV": 31, "1.25 eV": 24, "1.5 eV": 23, "2 eV": 20, "3 eV": 14, "5 eV": 6.3}, "colour_CIELAB": {"L*": 77, "a*": 1, "b*": 0, "C*": 1}, "sunlight_absorbed_by_an_opaque_piece_percent": 45, "daylight_through_a_10_nm_film_percent": 24, "width_of_hyperbolic_range_eV": 0.0, "absorption_of_a_small_sphere_in_water_um2_per_um3": {"400 to 700 nm": 15, "700 to 1350 nm": 5.8}, "mean_interband_ε2_from_800_to_2500_nm": 34}, "ground_state": {"method": "r²SCAN", "program": "dft", "energy_above_hull_meV_per_atom": 80, "magnetic_order": "none"}, "notes_on_the_results": {"notes": ["The free electrons' plasma energy is 2.11 eV (2.0 along a, 2.5 along b and 1.7 along c). The plasmon is given for light polarised along b, where the crystal conducts best. That polarisation's ε₁ first rises through zero at 1.36 eV, but with an ε₂ of 15 that is too damped to count as a plasmon. The lowest zero that is sharp, or has little loss, is the plasmon at 11.64 eV.", "For light polarised along b, the ε₂ of the transitions between bands is already over 1 at 0.3 eV, the lowest energy that is looked at, so no onset is given. A clear window, in which it stays under 1 just above the plasmon, is looked for only where the plasmon lies under 5 eV.", "At 633 nm, by axis, ε is 2.0 + 17i along a, 1.1 + 19i along b and −0.31 + 27i along c. Depending on the polarisation, it reflects 49% along a, 51% along b and 58% along c, a contrast of 9 points.", "The absorption of a small sphere of it in water has no strong, clear peak between 0.5 and 5 eV, but rises to 84 μm² per μm³ by 5 eV. The sphere's plasmon needs ε₁ near −3.5 and a small ε₂.", "From 0.3 eV, the lowest energy that is looked at, to 1.36 eV, ε₁ is negative for one polarisation and positive for another, and that is the widest of several such stretches. But to count as hyperbolic it has to be larger in size than ε₂ in both, and no such range is 0.05 eV wide. Within that stretch it comes nearest at 0.44 eV, where ε is −2.5 + 75i along a, −38 + 81i along b and 32 + 57i along c.", "The remaining notes are on the crystal's structure and ground state.", "The crystal's relaxation moved far from the starting structure."]}, "run_times": {"this_property": ["r²SCAN single point with independent-particle optics (8 atoms, 294 k-points, 147-point k-mesh for the optics, 176 bands, k·p interpolation between the k-points): 2.5 min on 4 vCPUs (AMD EPYC)."]}}